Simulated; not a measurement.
{"material": "amorphous SiO₂/largely crystalline HfO₂ with an oxide layer of 50% La and 50% Sm", "family": "dipole layers between amorphous silica and largely crystalline hafnia", "design": {"dopant": "La", "codopant": "Sm", "share": 50}, "added_cations_1e14_per_cm2": {"La": 3.63, "Sm": 3.63}, "method": "Learned potentials made this structure. NEP89 quenched the two films, and PET-MAD relaxed them, and then, with every mass set to 25 u, melted the middle of the stack at 5000 K, held it at 3200 K for 4.5 ps, cooled it to 1400 K in 9 ps and then to 100 K, and relaxed it. r²SCAN in our DFT code at 500 eV (PAW, Γ point, dipole correction) then relaxed it for up to 12 steps, towards 0.12 eV/Å. Atoms tagged 0 stayed where the potentials put them, and those tagged 2 moved as one body. The undoped stacks' and crystalline oxides' values were calculated beforehand in our DFT code, with the same PAW files. A threshold shift is the vacuum step of a blank, which is the same stack with a layer of HfO₂, less this stack's. The learned potential is poor for open 4f shells, so it melted Y in place of Sm, and only the DFT relaxation tells the two apart. There Sm is trivalent, with its 4f electrons held in the core, so their levels are left out of the gap.", "check_against_measurements": "This method missed its check: for six elements, differences between mean shifts were 0.32 V off, where 0.25 was allowed and predicting no change gives 0.44. That supports a large change's direction, and not its size. The other quantities are unchecked. No measured shift was compared for Sm.", "limits": "There is no silicon channel, gate metal or fixed charge, and the layer was put at the interface by hand. The potentials have no explicit long-range electrostatics. PET-MAD's energies favour large dipoles more than r²SCAN's do, so it probably exaggerates differences between layers. The slab's free faces can set its gap. The melt's height is fixed by an assumed volume for each oxide, which the added thickness mostly repeats.", "note": "This is one small glass. Its step scatters from glass to glass by 0.6 to 1.2 V, depending on the layer, so only the mean of many is a prediction. A state's shares are as our DFT code divides it among the atoms, and another division would give other shares.", "caution": "Some of these results are doubtful; see the notes after them.", "zero_of_the_shifts": "The blank only adds HfO₂ to HfO₂, which should shift nothing, yet its vacuum step lies 0.26 ± 0.05 V from that of the stack with no layer, for an unknown cause. So the zero of these shifts is unsure by about that much, and those from the blank were mostly more negative than the measured ones.", "threshold_shift_of_all_cells_V": {"mean": -0.546, "standard_error": 0.072, "cells": 128, "mean_from_the_stack_with_no_layer": -0.282}, "r2SCAN": {"vacuum_step_hafnia_less_silica_eV": -1.306, "slab_gap_eV": 4.399, "highest_filled_state_shares": {"Si": 0.0, "O": 0.95, "Hf": 0.02, "La": 0.02, "Sm": 0.0}, "lowest_empty_state_shares": {"Si": 0.01, "O": 0.43, "Hf": 0.44, "La": 0.1, "Sm": 0.03}, "threshold_shift_V": -0.299, "largest_force_left_eV_per_angstrom": 1.196, "dopants": {"La": {"effective_coordination_number": 4.85, "oxygen_bond_angstrom": 2.357, "share_of_its_oxygens_on_Si": 0.28, "share_of_its_oxygens_on_Hf": 0.72}, "Sm": {"effective_coordination_number": 5.58, "oxygen_bond_angstrom": 2.348, "share_of_its_oxygens_on_Si": 0.68, "share_of_its_oxygens_on_Hf": 0.37}}, "Si_O_Si_bridges": 41, "oxygens_on_one_Si": 14, "O_O_bonds": 0}, "structure_from_the_learned_potentials": {"cell_angstrom": [10.5, 10.5, 30.0], "elements": "Si Si O O Si O O Si O Si Si Si O O O O Si Si O O O O Si O O O O O Si O Si O O O O O Si O Si O Si O O O O O O O O O Si O Si Si Si Si O Si O O O O O Si Si O O O O O O Si O Hf O Hf O O O O O O O O O Hf O Hf Hf O O O O O O Hf Hf O Hf Hf O O O O O O Hf Hf O Hf Hf Hf O O Hf O Hf O O Hf O Hf O O Hf Hf O Hf O O O O O O Hf O O O O Hf O Hf O O La O O O Sm Sm La O O La Sm Sm O O O O O O O La", "tags": "01100001000110100010110101011010010101101011100000010111000111101101010122212111112121121221121211112112222111212221222222221211222111221122111111111111111111111111", "positions_angstrom": [[4.136, 7.156, 6.618], [7.721, 0.694, 11.827], [7.677, 1.981, 10.839], [8.192, 3.64, 8.937], [0.783, 10.255, 6.27], [3.46, 0.611, 9.302], [5.888, 6.121, 8.837], [3.841, 6.376, 11.948], [10.328, 5.417, 8.215], [1.398, 2.364, 6.764], [1.23, 7.497, 6.19], [7.737, 7.361, 13.483], [8.445, 9.84, 11.279], [1.045, 3.868, 6.34], [2.473, 2.844, 10.291], [9.166, 0.664, 9.136], [3.33, 0.616, 7.695], [4.938, 7.411, 9.234], [4.712, 5.827, 13.167], [4.761, 0.127, 7.156], [4.947, 2.586, 13.483], [7.665, 5.85, 14.106], [5.347, 4.935, 7.815], [3.435, 1.052, 11.934], [4.253, 4.158, 8.724], [6.27, 8.052, 13.68], [7.31, 9.97, 7.371], [0.903, 6.149, 10.32], [9.231, 8.378, 11.153], [4.71, 5.647, 6.499], [8.534, 3.283, 10.455], [0.608, 2.029, 8.145], [0.932, 1.259, 5.635], [1.104, 0.646, 10.422], [3.703, 7.352, 8.177], [3.342, 5.002, 11.164], [5.804, 9.42, 7.44], [5.008, 2.84, 10.878], [9.227, 2.255, 14.161], [8.168, 1.87, 6.99], [0.015, 1.468, 9.524], [9.794, 10.191, 6.867], [7.098, 1.024, 16.925], [6.1, 0.572, 12.088], [0.456, 6.155, 13.559], [0.265, 6.257, 5.746], [1.03, 7.616, 7.819], [5.348, 8.243, 6.372], [2.071, 10.156, 7.289], [5.714, 8.797, 8.943], [7.937, 3.423, 7.363], [10.129, 2.752, 10.448], [8.584, 0.428, 7.614], [2.62, 1.224, 10.522], [3.832, 3.775, 10.233], [1.072, 7.635, 13.077], [6.418, 3.913, 7.186], [10.377, 4.962, 6.653], [2.784, 7.264, 5.762], [4.52, 7.305, 10.789], [0.137, 8.401, 11.996], [8.673, 4.486, 11.473], [8.544, 1.192, 13.123], [0.256, 6.779, 8.984], [4.975, 1.748, 12.119], [8.204, 7.369, 11.921], [2.973, 2.084, 7.066], [9.59, 7.847, 9.634], [0.846, 8.879, 5.419], [8.835, 8.091, 14.421], [8.918, 4.305, 6.408], [5.56, 7.958, 15.142], [3.536, 0.33, 24.517], [10.156, 7.328, 23.053], [6.022, 2.078, 22.753], [8.389, 2.607, 16.829], [6.019, 5.577, 22.76], [4.715, 7.407, 20.895], [9.5, 1.338, 15.493], [4.657, 3.723, 20.91], [1.839, 5.343, 17.333], [5.398, 6.422, 15.835], [0.77, 9.076, 22.761], [9.6, 2.047, 18.549], [0.768, 5.579, 22.766], [0.834, 7.247, 18.26], [9.997, 3.983, 16.734], [2.243, 2.079, 24.145], [5.955, 0.424, 18.437], [8.784, 3.827, 24.522], [8.745, 2.083, 22.558], [6.518, 8.681, 16.215], [2.165, 0.144, 20.121], [3.498, 2.085, 22.561], [9.863, 0.531, 20.731], [10.155, 3.828, 23.05], [3.244, 2.108, 20.237], [10.446, 8.99, 18.871], [0.859, 3.959, 18.32], [8.723, 2.245, 20.461], [6.02, 9.077, 22.758], [0.863, 10.362, 16.939], [4.619, 0.342, 20.895], [3.496, 9.076, 22.564], [3.534, 3.828, 24.52], [8.742, 5.577, 22.565], [2.242, 5.577, 24.15], [3.566, 9.123, 20.384], [4.784, 5.363, 18.884], [8.95, 5.568, 20.461], [2.241, 9.076, 24.148], [0.607, 0.471, 18.854], [8.784, 0.33, 24.512], [8.783, 7.328, 24.523], [7.49, 9.076, 24.146], [1.797, 2.132, 18.617], [10.158, 0.328, 23.045], [6.343, 3.827, 24.571], [3.493, 5.577, 22.563], [7.492, 2.079, 24.142], [3.533, 7.327, 24.518], [4.908, 0.328, 23.047], [6.345, 0.33, 24.571], [1.093, 3.826, 24.577], [3.474, 5.654, 20.407], [7.49, 5.576, 24.148], [10.006, 3.752, 20.921], [2.301, 9.483, 15.818], [1.095, 0.329, 24.571], [1.093, 7.33, 24.581], [6.342, 7.328, 24.574], [7.25, 9.418, 18.57], [6.98, 1.596, 19.698], [9.948, 7.233, 21.029], [4.905, 3.828, 23.046], [8.744, 9.074, 22.563], [2.26, 4.09, 20.028], [2.356, 7.283, 19.817], [0.77, 2.08, 22.758], [4.905, 7.326, 23.047], [4.545, 9.362, 18.637], [5.914, 3.677, 19.171], [7.637, 6.783, 19.595], [6.926, 3.857, 17.423], [8.827, 9.458, 16.26], [4.007, 8.393, 15.118], [2.346, 7.888, 17.08], [7.535, 4.026, 20.292], [9.547, 5.712, 15.31], [5.852, 4.486, 14.484], [2.673, 2.474, 14.48], [1.294, 8.609, 14.352], [9.928, 7.25, 16.774], [8.579, 8.927, 20.3], [3.167, 6.216, 15.743], [0.28, 4.681, 11.753], [4.596, 2.118, 18.745], [3.75, 4.182, 15.343], [10.361, 5.564, 19.025], [2.553, 7.192, 12.53], [0.036, 3.062, 13.589], [8.084, 3.292, 14.813], [3.174, 0.693, 15.44], [5.93, 7.387, 18.241]]}, "structure_after_r2SCAN": {"cell_angstrom": [10.5, 10.5, 30.0], "elements": "Si Si O O Si O O Si O Si Si Si O O O O Si Si O O O O Si O O O O O Si O Si O O O O O Si O Si O Si O O O O O O O O O Si O Si Si Si Si O Si O O O O O Si Si O O O O O O Si O Hf O Hf O O O O O O O O O Hf O Hf Hf O O O O O O Hf Hf O Hf Hf O O O O O O Hf Hf O Hf Hf Hf O O Hf O Hf O O Hf O Hf O O Hf Hf O Hf O O O O O O Hf O O O O Hf O Hf O O La O O O Sm Sm La O O La Sm Sm O O O O O O O La", "tags": "01100001000110100010110101011010010101101011100000010111000111101101010122212111112121121221121211112112222111212221222222221211222111221122111111111111111111111111", "positions_angstrom": [[4.136, 7.156, 6.618], [7.699, 0.731, 11.799], [7.702, 2.068, 10.883], [8.192, 3.64, 8.937], [0.783, 10.255, 6.27], [3.46, 0.611, 9.302], [5.888, 6.121, 8.837], [3.661, 6.482, 11.864], [10.328, 5.417, 8.215], [1.398, 2.364, 6.764], [1.23, 7.497, 6.19], [7.54, 7.292, 13.136], [8.27, 9.838, 11.169], [1.045, 3.868, 6.34], [2.458, 2.835, 10.323], [9.166, 0.664, 9.136], [3.33, 0.616, 7.695], [4.938, 7.411, 9.234], [4.138, 5.852, 13.257], [4.761, 0.127, 7.156], [4.664, 2.565, 13.604], [7.479, 5.822, 13.824], [5.347, 4.935, 7.815], [3.424, 0.966, 11.914], [4.253, 4.158, 8.724], [6.06, 7.949, 13.284], [7.31, 9.97, 7.371], [0.925, 6.224, 10.303], [9.086, 8.385, 10.996], [4.71, 5.647, 6.499], [8.604, 3.332, 10.454], [0.608, 2.029, 8.145], [0.932, 1.259, 5.635], [1.108, 0.603, 10.403], [3.703, 7.352, 8.177], [3.234, 5.081, 11.046], [5.804, 9.42, 7.44], [4.946, 2.916, 11.003], [9.288, 2.25, 14.042], [8.168, 1.87, 6.99], [0.03, 1.43, 9.512], [9.794, 10.191, 6.867], [6.808, 1.093, 16.244], [6.1, 0.717, 12.201], [0.705, 6.3, 13.511], [0.265, 6.257, 5.746], [1.03, 7.616, 7.819], [5.348, 8.243, 6.372], [2.071, 10.156, 7.289], [5.714, 8.797, 8.943], [7.937, 3.423, 7.363], [10.164, 2.716, 10.418], [8.584, 0.428, 7.614], [2.613, 1.195, 10.531], [3.804, 3.8, 10.24], [1.054, 7.836, 12.904], [6.418, 3.913, 7.186], [10.377, 4.962, 6.653], [2.784, 7.264, 5.762], [4.609, 7.262, 10.799], [-0.064, 8.428, 11.901], [8.892, 4.49, 11.488], [8.694, 1.086, 13.038], [0.256, 6.779, 8.984], [4.858, 1.781, 12.225], [8.008, 7.314, 11.584], [2.973, 2.084, 7.066], [9.551, 7.862, 9.51], [0.846, 8.879, 5.419], [8.632, 8.073, 14.042], [8.918, 4.305, 6.408], [5.39, 7.94, 14.756], [3.218, 0.566, 24.024], [9.837, 7.563, 22.561], [5.704, 2.314, 22.261], [8.067, 2.668, 16.538], [5.701, 5.813, 22.268], [4.418, 7.65, 20.392], [9.427, 1.424, 15.448], [4.387, 3.934, 20.408], [1.303, 5.416, 16.821], [5.24, 6.514, 15.607], [0.452, 9.312, 22.268], [9.338, 2.136, 18.16], [0.45, 5.814, 22.274], [0.547, 7.483, 17.85], [9.446, 4.199, 16.657], [1.924, 2.314, 23.653], [5.511, 0.637, 17.654], [8.466, 4.062, 24.029], [8.427, 2.319, 22.065], [6.299, 8.82, 15.753], [1.842, 0.403, 19.737], [3.18, 2.321, 22.069], [9.517, 0.747, 20.325], [9.837, 4.064, 22.558], [2.962, 2.316, 19.8], [10.134, 9.275, 18.33], [0.444, 4.162, 18.085], [8.342, 2.439, 19.974], [5.702, 9.313, 22.266], [1.004, 10.647, 16.562], [4.299, 0.591, 20.432], [3.178, 9.312, 22.072], [3.215, 4.063, 24.027], [8.424, 5.812, 22.072], [1.923, 5.812, 23.658], [3.24, 9.359, 19.924], [4.415, 5.58, 18.388], [8.604, 5.82, 19.979], [1.923, 9.312, 23.656], [0.375, 0.697, 18.395], [8.466, 0.566, 24.019], [8.464, 7.563, 24.031], [7.172, 9.312, 23.654], [1.531, 2.394, 18.153], [9.84, 0.564, 22.552], [6.025, 4.062, 24.079], [3.175, 5.812, 22.071], [7.174, 2.314, 23.649], [3.215, 7.562, 24.026], [4.59, 0.564, 22.554], [6.027, 0.565, 24.079], [0.775, 4.062, 24.085], [3.153, 5.887, 19.942], [7.172, 5.812, 23.656], [9.675, 3.931, 20.333], [2.423, 9.516, 15.664], [0.777, 0.564, 24.079], [0.774, 7.565, 24.088], [6.024, 7.564, 24.081], [6.783, 9.68, 18.153], [6.697, 1.912, 18.854], [9.57, 7.506, 20.555], [4.586, 4.063, 22.554], [8.426, 9.31, 22.071], [1.939, 4.328, 19.659], [2.031, 7.538, 19.41], [0.452, 2.315, 22.266], [4.587, 7.561, 22.555], [4.095, 9.593, 18.115], [5.553, 3.881, 18.619], [7.357, 7.008, 19.042], [6.419, 3.904, 16.716], [8.54, 9.568, 15.784], [3.856, 8.396, 14.681], [2.149, 7.902, 16.716], [7.218, 4.248, 19.699], [9.454, 5.805, 15.017], [5.78, 4.394, 14.622], [2.609, 2.309, 15.19], [1.269, 8.903, 14.108], [9.579, 7.476, 16.455], [8.253, 9.198, 19.789], [2.898, 6.194, 15.272], [0.594, 4.566, 11.68], [4.237, 2.32, 18.247], [3.662, 4.151, 15.574], [10.136, 5.894, 18.715], [2.461, 7.537, 12.14], [0.156, 3.03, 13.61], [8.063, 3.284, 14.491], [3.779, 0.559, 15.884], [5.537, 7.64, 17.845]]}, "notes_on_the_results": {"known_limit": "Where our DFT code holds a lanthanide's 4f shell in the core, it uses pslibrary's PAW files with an added f projector. That projector was set by agreement with VASP, so a repeat in VASP isn't wholly independent. "}, "run_times": ["melt and quench of 2 cells with the learned potential PET-MAD, 64 runs (164 atoms): 2,513 to 6,662 s each on 4 vCPUs (AMD EPYC, Intel Xeon).", "r²SCAN relaxation in our DFT code, 128 runs (164 atoms): 166 to 1,082 s each on 16 vCPUs (AMD EPYC, Intel Xeon).", "HSE06 single point in our DFT code, 4 runs (164 atoms): 564 to 1,004 s each on 16 vCPUs (AMD EPYC, Intel Xeon)."]}